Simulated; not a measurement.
{"molecule": "CI2", "what": "The cross section and rate for the ionisation of diiodomethylene by electrons, with its polarisability, in the gas", "formula": "CI2", "about": "Each species is calculated as one molecule in vacuum, in its lowest form found. Molecules are chosen to fill series, and some have never been made.", "series": ["The ions of MI2, in the gas", "The ions of CIX, in the gas", "The ions of CX2, in the gas", "The ions of CHₙI2, in the gas", "The ions of CH₂₋ₙIₙ, in the gas", "The ions of CFₙI2, in the gas", "The ions of CF₂₋ₙIₙ, in the gas", "The ions of CClₙI2, in the gas", "The ions of CCl₂₋ₙIₙ, in the gas", "The ions of CBrₙI2, in the gas", "The ions of CBr₂₋ₙIₙ, in the gas", "The ions of CIₙ, in the gas"], "method": {"structure": "The lowest form found of the neutral, a singlet, from starts that the learned potential OrbMol-v2 proposed. It was relaxed in ωB97X-D3(BJ), in PySCF.", "cross_section": "The binary-encounter-Bethe (BEB) model of Kim and Rudd (Phys. Rev. A 50, 3954), a formula with no fitted constant, on the binding and kinetic energies of Hartree–Fock orbitals from PySCF 2.15.1. Those are in def2-TZVP. The level with the largest share (90%) of the orbital that ωB97X-D3(BJ)'s ion lacks is moved to ωB97M-V's vertical ionisation energy, as is any that lies above that, and the others keep Hartree–Fock's energies, which are often too deep. The rates depend strongly on those levels, so they're rougher than the peak. It's the total over all the ions that a collision gives, but leaves out excitation followed by autoionisation. Orbitals of like energies are listed together. Atoms beyond Ne have that basis uncontracted, and SBKJC core potentials, after Huo and Kim (Chem. Phys. Lett. 319, 576). Ionisation from those cores is left out.", "on_G₀W₀'s_levels": "The same sum, on ωB97X-D3(BJ)'s orbitals in that basis, with their binding energies from PySCF's G₀W₀ (density-fitted, by analytic continuation), and with no level moved. Each estimates a band of the photoelectron spectrum, without spin–orbit coupling, though beyond about 20 eV a real band often breaks up into satellites. Levels that DFT puts deeper than 40 eV only keep DFT's energies, and are marked so. A level's make-up is Löwdin's, in the free atoms' orbitals.", "dipole_and_polarisability": "ωB97M-V without its VV10 term, in PySCF, with all electrons in x2c-TZVPPall and diffuse functions. The polarisability is the electronic part alone, from the dipole in small static fields."}, "checks_against_measurements": ["On 13 measured peak cross sections of main-group molecules (etchants, CO2 and halides of Si, Ga, Ge and Sn), BEB on Hartree–Fock's levels is off by a mean of 1.54 Å² (20.6%), and it misses the limits that were set beforehand (20% in values, 50% in their differences, and 85% of those with the right sign). Its mean signed error is -9.8%, and its largest is 3.71 Å². Its differences between related molecules are 38% off, and 10 of the 11 that are clearly not zero have the right sign. On those 13, BEB on G₀W₀'s levels is off by 22.7%, and misses the limits too. On 7 more (alcohols, oxides of nitrogen and C2H2), which are too few to judge, the two are off by 12.5% and 20.6%, or 16.1% and 19.5% with a rough value for SiMe4.", "The rates, and the cross sections away from the peak, aren't checked.", "On 240 measured photoelectron bands up to 20 eV, of 50 small closed-shell molecules with no metal (matched in order), G₀W₀ is off by a mean of 0.24 eV (1.6%) and at most 1.0 eV, which passes the limit of 3% that was set beforehand. On 58 measured first bands of closed shells, many with heavy atoms, G₀W₀ is off by a mean of 0.15 eV (1.3%) and at most 0.5 eV, which passes the limit of 3% that was set beforehand. Radicals' aren't checked.", "On 16 measured polarisabilities (of hydrides, halides, three metallocenes and OsO4), ωB97M-V is off by a mean of 0.31 Å³ (3.6%), which passes the limit of 6% that was set beforehand, as do its trends. It had no case like this one, so this counts as unchecked."], "vertical_ionisation_energy_eV": {"ωB97M-V": 8.78, "PBE0-D3(BJ)": 8.61, "r²SCAN-D4": 8.52, "B2GP-PLYP-D3(BJ)": 8.59, "CCSD(T)": 8.67}, "Hartree–Fock_orbitals_[binding_eV,kinetic_eV,electrons]": [[9.5, 23.5, 2, "moved to the ionisation energy"], [10.0, 15.1, 2], [10.4, 13.7, 2], [12.0, 13.1, 2], [13.1, 18.4, 2], [13.7, 20.5, 2], [19.8, 27.2, 2], [24.9, 11.9, 2], [27.9, 19.1, 2], [309.8, 436.7, 2]], "BEB_cross_section_Å²": {"10 eV": 0.268, "12 eV": 1.37, "15 eV": 3.58, "20 eV": 6.66, "30 eV": 10.1, "50 eV": 12.1, "70 eV": 12.0, "100 eV": 11.0, "200 eV": 8.08, "500 eV": 4.46, "1000 eV": 2.63}, "its_peak": {"eV": 56, "Å²": 12.2}, "BEB_rate_coefficient_for_Maxwellian_electrons_m³_per_s": {"kT = 2 eV": {"value": 6.7e-16, "with_the_methods'_highest_and_lowest_ionisation_energies": [6.7e-16, 7.3e-16]}, "kT = 3 eV": {"value": 4.6e-15, "with_the_methods'_highest_and_lowest_ionisation_energies": [4.6e-15, 4.9e-15]}, "kT = 5 eV": {"value": 2.5e-14, "with_the_methods'_highest_and_lowest_ionisation_energies": [2.5e-14, 2.6e-14]}, "kT = 10 eV": {"value": 1.1e-13, "with_the_methods'_highest_and_lowest_ionisation_energies": [1.1e-13, 1.1e-13]}}, "on_G₀W₀'s_levels": {"G₀W₀_levels_[binding_eV,kinetic_eV,electrons,make-up]": [[8.9, 25.9, 2, "52% I 5p, 33% C 2p"], [9.7, 15.3, 2, "99% I 5p"], [10.1, 13.9, 2, "100% I 5p"], [11.7, 14.4, 2, "74% I 5p, 25% C 2p"], [12.0, 17.3, 2, "65% I 5p, 27% C 2p"], [13.1, 20.8, 2, "58% I 5p, 33% C 2p"], [17.7, 28.6, 2, "37% I 5s, 36% C 2s"], [21.7, 12.0, 2, "84% I 5s"], [23.9, 18.1, 2, "57% I 5s, 30% C 2s"], [283.3, 435.9, 2, "100% C 1s", "DFT's"]], "BEB_cross_section_Å²": {"10 eV": 0.279, "12 eV": 1.5, "15 eV": 3.98, "20 eV": 7.23, "30 eV": 11.0, "50 eV": 13.0, "70 eV": 12.9, "100 eV": 11.8, "200 eV": 8.61, "500 eV": 4.73, "1000 eV": 2.79}, "its_peak": {"eV": 56, "Å²": 13.1}, "BEB_rate_coefficient_for_Maxwellian_electrons_m³_per_s": {"kT = 2 eV": 7.4e-16, "kT = 3 eV": 5.1e-15, "kT = 5 eV": 2.7e-14, "kT = 10 eV": 1.2e-13}, "agreement": "Its first level, at 8.90 eV, is 1% above ωB97M-V's vertical ionisation energy without its spin–orbit shift. Its peak is 8% above that on Hartree–Fock's levels, and its rate at kT = 3 eV is 9% above theirs."}, "in_ωB97M-V": {"dipole_moment_D": 1.32, "mean_polarisability_Å³": 12.9}, "atoms_in_ωB97X-D3(BJ)_Å": "C 0.000 0.000 0.000; I 1.075 0.369 -1.717; I 1.005 -1.287 1.255", "run_times": ["ωB97X-D3(BJ) relaxations of a neutral species, with its vibrations, and its single points in four functionals and with spin–orbit coupling, and its ions at that structure, its Hartree–Fock orbitals and its dipole in small fields, in PySCF (3 atoms): 326 s on 4 vCPUs (AMD EPYC).", "a repeat of a neutral's Hartree–Fock orbitals, in PySCF (3 atoms): 11 s on 16 vCPUs (AMD EPYC).", "ωB97X-D3(BJ) single points of a neutral and its cation, with the neutral's Hartree–Fock orbitals and G0W0 levels, in PySCF (3 atoms): 35 s on 4 vCPUs (AMD EPYC)."]}